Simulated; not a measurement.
{"fragment": "CF3C(O)CC(CF3)O", "formula": "C5O2F6", "face": "θ-CuAl₂(001)", "about": "Part of a network of reactions for the thermal atomic layer deposition of CuAl2 on itself. The slab was cut from the crystal at rev-vdW-DF2's lattice (a = 6.044, c = 4.870 Å), and is 7.1 Å thick, with its lowest 55% of atoms held and Al outermost. In rev-vdW-DF2 it had the lowest surface energy of 29 endings of 9 low-index faces that aren't polar, each in its smallest cell, at chemical potentials midway between those of the film's equilibria with its two neighbouring solids. In rev-vdW-DF2's tests of this slab with Cl, CO and an adatom, a finer k-mesh than the energies' moved an energy of adsorption by up to 0.07 eV (5.8%), a wider cell (where the site was the same) by 0.02 eV (1.8%), and more held layers by 0.10 eV (8.0%), where the percentages are of those energies' mean size. The film is taken to be this form of the crystal, though it may grow in another, or be amorphous.", "method": "Plane-wave PAW DFT. rev-vdW-DF2 made the structures and vibrations, from starts that learned potentials proposed, and r²SCAN+rVV10, optB88-vdW and RPBE are single points on those structures. optB88-vdW is close kin to rev-vdW-DF2, so their agreement shows little, and RPBE has no dispersion, so it binds large fragments too weakly. A star marks what is adsorbed. Each fragment is alone in its cell on a clean face, where a film that grows is crowded and rough. Energies are electronic, with no zero-point energy unless they say so. The slab is Al80Cu30, with its lowest 60 atoms held, in a cell of 1.83 nm² by 25 Å, with a dipole correction. Its k-mesh is 2×2 shifted for structures and 3×3 for energies, which are extrapolated from a Gaussian smearing of 0.2 eV. Each energy had a search for lower electronic states. rev-vdW-DF2's also tested for a magnet, and the other methods have spin only where it found one. Free molecules and solids were relaxed in rev-vdW-DF2 too, in cells and meshes of their own, and each method has one cutoff for them and the slab. Atoms count as bonded within 1.22 times the sum of their covalent radii plus 0.1 Å, and hollows of different stacking aren't told apart. Wavenumbers are with the slab held still, so by the reduced mass the stretch of a bond to one of its atoms is too low, by up to about half where that atom is much the lighter.", "search": "The learned potential PET-MAD relaxed 112 starts, which were made by docking it at random sites. It then tried 96 changes to the lowest. Another learned potential relaxed 144 more starts. DFT relaxed 4 of the proposed structures.", "known_errors": ["Against 9 binding energies of H, O and small molecules on Ru, Rh and Ir, derived from measurements, the mean absolute error was 0.33 eV (29% of the mean size) in rev-vdW-DF2, 0.49 (43%) in r²SCAN+rVV10, 0.33 (29%) in optB88-vdW and 0.29 (25%) in RPBE. In rev-vdW-DF2, all of them were too strong. RPBE's error is mostly that of NH₃ and two alkanes, which it binds too weakly or not at all. In rev-vdW-DF2, 7 differences between them of over 0.2 eV (0.61 on average) were 25% off, and 100% had the right sign. So rev-vdW-DF2 missed our pass mark (0.2 eV and 25%, with differences under 50% off and 85% right in sign). Trends between faces are barely tested. No measured case had a halogen, a precursor or a large ligand, or was on Mo or a compound.", "A random 75 early fragments were searched again, about three times as hard and from another seed. In rev-vdW-DF2 that found a state over 0.1 eV lower (3% of a mean formation energy) in 6 of them, by at most 0.8 eV. The larger ones among them had had about 50 to 65 starts on PET-MAD, where later ones have 112."], "first_starts_that_became_something_else_on_PET-MAD": {"CF2C(O)CC(CF3)O* + F*": 26, "CF2CCC(CF3)O* + F* + O*": 2, "CF3C(O)CC(CF)O* + 2 F*": 2, "cyclo[C(CF3)CC(O)CF2O]* + F*": 1, "others": 2}, "formation_energy_eV": {"reaction": "2 H2O(g) + 5 CH4(g) + 6 HF(g) → CF3C(O)CC(CF3)O* + 15 H2(g)", "rev-vdW-DF2": 7.28, "r²SCAN+rVV10": 7.97, "optB88-vdW": 6.71, "RPBE": 10.23, "range": "3.52 eV, 44% of their mean size (1.26 eV without RPBE)", "signs": "agree"}, "in_rev-vdW-DF2": {"bonded": "O to 1 Al; C to 1 Al; C to 2 Al; O to 2 Al", "bonds_to_the_slab_Å": {"O1–Al(s)": [1.8], "C3–Al(s)": [2.0], "C4–Al(s)": [2.11, 2.48], "O5–Al(s)": [1.82, 1.94]}, "own_bonds_Å": {"O1–C2": 1.35, "C2–C3": 1.36, "C3–C4": 1.48, "C4–O5": 1.52, "C4–C6": 1.51, "C6–F7": 1.35, "C6–F8": 1.38, "C6–F9": 1.35, "C2–C10": 1.52, "C10–F11": 1.34, "C10–F12": 1.39, "C10–F13": 1.35}, "bader_charge_e": -3.27, "bader_charges_e": {"O1": -1.32, "C2": 0.6, "C3": -0.63, "C4": -0.14, "O5": -1.4, "C6": 1.71, "F7": -0.62, "F8": -0.65, "F9": -0.63, "C10": 1.71, "F11": -0.63, "F12": -0.64, "F13": -0.62}, "work_function_eV": {"clean": 4.06, "with_it": 4.8}, "largest_move_of_a_slab_atom_Å": 0.58, "poses_and_their_eV_above_it_on_the_structures_mesh": [["O to 1 Al; C to 1 Al; C to 2 Al; O to 2 Al", 0.0], ["O to 1 Al (×2); C to 2 Al", 0.11], ["O to 2 Al; C to 1 Al (×2); O to 1 Al", 0.18]], "structure_Å": "O1 0.00 0.00 2.04; C2 -1.23 0.32 2.49; C3 -1.98 1.30 1.92; C4 -3.41 1.67 1.87; O5 -3.34 3.00 1.14; C6 -4.26 1.92 3.10; F7 -3.64 2.65 4.06; F8 -5.40 2.62 2.76; F9 -4.67 0.76 3.65; C10 -1.71 -0.62 3.59; F11 -0.74 -1.43 4.04; F12 -2.71 -1.44 3.10; F13 -2.23 0.03 4.65; Al(s) 0.38 0.27 0.31; Al(s) -1.61 2.53 0.39; Al(s) -4.14 0.40 0.35; Al(s) -4.63 3.49 -0.04"}, "run_times": ["a search for a fragment's poses with the learned potential PET-MAD (123 atoms): 1,471 s on 16 vCPUs (AMD EPYC).", "relaxations with a learned potential, and not DFT (123 atoms): 57 s on one shared H100.", "rev-vdW-DF2 relaxation of a slab, 5 runs (110 to 123 atoms): 31 to 458 s each on 16 vCPUs (AMD EPYC).", "rev-vdW-DF2 single point on a slab, with a search for lower electronic states, 3 runs (110 to 123 atoms): 31 to 307 s each on 16 vCPUs (AMD EPYC).", "r²SCAN+rVV10 single point on a slab, with a search for lower electronic states, 2 runs (110 to 123 atoms): 165 to 239 s each on 16 vCPUs (AMD EPYC).", "optB88-vdW single point on a slab, with a search for lower electronic states, 2 runs (110 to 123 atoms): 66 to 140 s each on 16 vCPUs (AMD EPYC).", "RPBE single point on a slab, with a search for lower electronic states, 2 runs (110 to 123 atoms): 41 to 86 s each on 16 vCPUs (AMD EPYC).", "rev-vdW-DF2 force constants of an adsorbate by finite differences in the DFT code, 3 runs (123 atoms): 671 to 982 s each on 16 vCPUs (AMD EPYC)."]}